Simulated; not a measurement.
{"formula": "CuMn3Sn2S8", "space_group": "R3m", "property": "orbital make-up of the electronic states", "method": {"name": "r²SCAN, with Löwdin's projections of the states", "program": "our DFT code", "known_error": "In our tests on 61 crystals, our DFT code and VASP agreed within 0.05 eV on a centre and 1 point on a share nine times in ten, but another choice of orbitals often changes a share by 10 to 60% of itself, and typically moves a centre by 0.1 eV, or by 0.3 for an early metal's d and 0.7 for a metal's p."}, "notes": ["Our DFT code projects the states on free atoms' orbitals, made orthogonal by Löwdin's method, and our own script averages over energy, so counts and shares are approximate.", "A shell's centre is the mean energy of the middle 80% of its filled states, over all its element's atoms, and its marks are the means around their 10% and 90% points. Its count includes its share of the bonds, so a formally empty shell has one too.", "Energies are from the Fermi level, and states are counted down to −12 eV, or −17 for Sn 5s, Sn 5p and S 3p. A shell may have gaps between its marks, so its centre is a mean and needn't be a level. Weight in a distant band can pull a mark far out, and the centre too.", "Densities of states are of both spins, and are converged to about 5%, except beside narrow peaks and in dips. Those at the Fermi level are averaged over about 0.1 eV, so beside a steep edge they take in its tail.", "The rest of the states lies in shells that aren't named, such as most elements' outer s, or in no orbital, as between the atoms. Most metals' empty p shells aren't projected on, so their neighbours' counts and shares take in part of that weight.", "These states are calculated without spin–orbit coupling, which would split Sn 5p.", "The remaining notes are on the crystal's structure and ground state.", "Without a U, r²SCAN can turn an insulating sulfide or selenide with moments into a metal, as r²SCAN did GaV₄S₈ in our tests, though most such metals had no gap in HSE06 either.", "r²SCAN can give a metal moments that are too large, or that the real one lacks, and can choose the wrong order."], "caution": "The crystal's structure or ground state is in some doubt; see the notes after the results.", "values": {"filled_shells": {"Cu 3d": {"electrons_per_atom": 9.7, "centre_eV": -2.15, "lower_mark_eV": -3.9, "upper_mark_eV": -1.0}, "Mn 3d": {"electrons_per_atom": 5.3, "centre_eV": -3.24, "lower_mark_eV": -4.8, "upper_mark_eV": -1.2}, "Sn 5s": {"electrons_per_atom": 1.2, "centre_eV": -9.03, "lower_mark_eV": -14.6, "upper_mark_eV": -4.4}, "Sn 5p": {"electrons_per_atom": 1.9, "centre_eV": null, "lower_mark_eV": null, "upper_mark_eV": -2.8}, "S 3p": {"electrons_per_atom": 4.8, "centre_eV": -3.67, "lower_mark_eV": -6.1, "upper_mark_eV": -1.3}}, "states_at_the_fermi_level_per_eV_per_atom": 0.34, "mean_states_per_eV_per_atom_in_ranges_from_the_fermi_level": {"−1.5 to 0 eV": 0.46, "−0.3 to 0 eV": 0.26, "0 to 0.3 eV": 0.31, "0 to 1.5 eV": 0.23}, "shares_at_the_fermi_level_percent": {"S 3p": 56, "Mn 3d": 26, "Cu 3d": 8, "Sn 5s": 3, "Sn 5p": 2, "the rest": 5}, "states_at_the_fermi_level_per_eV_per_atom_of_its_element": {"Cu 3d": 0.39, "Mn 3d": 0.41, "Sn 5s": 0.076, "Sn 5p": 0.042, "S 3p": 0.33}}, "structure": {"cell": {"a": 7.301, "c": 18.316}, "sites": [["Cu", "3a", 0, 0, 0], ["Mn", "9b", 0.1535, 0.8465, 0.204], ["Sn", "3a", 0, 0, 0.363], ["Sn", "3a", 0, 0, 0.734], ["S", "3a", 0, 0, 0.1245], ["S", "3a", 0, 0, 0.6009], ["S", "9b", 0.1569, 0.8431, 0.4577], ["S", "9b", 0.1692, 0.8308, 0.9519]], "relaxed_in": "r²SCAN", "starting_structure": "a calculated one from the Alexandria database"}, "ground_state": {"method": "r²SCAN", "program": "our DFT code", "energy_above_hull_meV_per_atom": 57, "magnetic_order": "antiferromagnetic"}, "notes_on_the_results": {"notes": ["Part of Sn 5p lies far down, among the s bands, which pull its lower mark down to −13.9 eV, and can pull its centre too, which comes out at −7.05 eV, so neither is given as a value.", "Within 1.5 eV of the Fermi level the density of states, per eV and atom and averaged over about 0.1 eV, is highest (0.83) at the lower end of that range. Within 1.5 eV of the Fermi level it is lowest (0.13) at the upper end of that range.", "The remaining notes are on the crystal's structure and ground state.", "In its magnetic order, a distortion strains the crystal by up to 0.3% and shifts atoms by up to 0.03 Å, which is averaged out in the structure that is given."]}, "run_times": {"this_property": ["Our DFT code, r²SCAN single point with density of states (28 atoms, 100 k-points, 567-point k-mesh for the density of states, spin-polarised): 14 min on 16 vCPUs (AMD EPYC)."]}}